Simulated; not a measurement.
{"formula": "Ta2TeO8", "space_group": "C2/m", "property": "effective masses", "method": {"name": "r²SCAN without spin–orbit coupling or phonons, as the bare bands' conductivity masses, averaged over each edge's carriers at 300 K", "program": "The DFT code and BoltzTraP2 26.3.1", "known_error": "We have no test on bands as narrow as its holes', whose masses depend strongly on the functional, and whose real carriers often hop as small polarons, while in our tests the electrons' masses of 12 semiconductors were 8% off HSE06's."}, "notes": ["A carrier's mass is the harmonic mean over directions.", "The distance to the next band is the least at one k-point, among the states within 0.1 eV of the edge.", "Coordinates of k are in the reciprocal axes of the conventional cell.", "The remaining notes are on the crystal's structure and ground state.", "In a wide-gap oxide of Ti, V, Nb, Ta, Mo or W, the gap in r²SCAN is typically 0 to 15% below the measured edge of absorption, by our tests."], "structure": {"cell": {"a": 9.013, "b": 5.948, "c": 6.059, "beta": 98.52}, "sites": [["Ta", "4i", 0.3807, 0, 0.2969], ["Te", "2a", 0, 0, 0], ["O", "4i", 0.1634, 0, 0.2338], ["O", "4i", 0.3911, 0, 0.6044], ["O", "8j", 0.0985, 0.2249, 0.8501]], "relaxed_in": "r²SCAN", "starting_structure": "a calculated one from the Alexandria database"}, "values": {"electron_mass_mₑ": 0.85, "electron_masses_by_direction_mₑ": {"at 2° from [101]": 0.51, "along b": 0.9, "at 20° from [10−1]": 2.1}, "electron_density_of_states_mass_mₑ": 0.97, "effective_density_of_conduction_states_at_300_K_per_cm3": 2.4e+19, "conduction_bottom_at": "zone-boundary point k = (1, 0, 0)", "distance_to_the_next_conduction_band_eV": 2.08, "hole_mass_mₑ": 4.4, "hole_masses_by_direction_mₑ": {"at 2° from a": 2.2, "along b": 5.3, "at 2° from the normal to the ab plane": 31}, "hole_density_of_states_mass_mₑ": 7.5, "effective_density_of_valence_states_at_300_K_per_cm3": 5.1e+20, "valence_top_at": "zone-boundary point k = (0, 0, 0.5)", "distance_to_the_next_valence_band_eV": 0.03}, "ground_state": {"method": "r²SCAN", "program": "dft", "energy_above_hull_meV_per_atom": 89, "magnetic_order": "none"}, "run_times": {"this_property": ["r²SCAN single point with band energies (11 atoms, 60 k-points, bands at 105 k-points): 14 s on 4 vCPUs (AMD EPYC).", "r²SCAN single point with band energies, 4 runs (11 atoms, 60 k-points): from 10 s (bands at 320 k-points) to 14 s (bands at 305 k-points) on 16 vCPUs (AMD EPYC), summing to 45 s.", "BoltzTraP2, band interpolation and Boltzmann transport (11 atoms, 6 bands, 630 irreducible k-points): 12 s on 4 vCPUs (Intel Xeon).", "Together these used 14 vCPU-minutes."]}}